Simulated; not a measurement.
{"formula": "TaRuSi", "space_group": "Ima2", "property": "vacancy", "of": {"defect": "Ru vacancy", "site": ["Ru", "4a", 0, 0, 0.3326], "charge": 0}, "method": {"name": "r²SCAN supercell, relaxed in a fixed cell", "program": "dft", "known_error": "In 25 pure metals the vacancy's energy was 0.3 eV from the measured one on average and up to 1.1 eV off; no alloy or metallic compound was checked, and of magnetic compounds only two oxides, whose O vacancies were 0.3 and 0.9 eV too high."}, "notes": ["It is in a supercell of 72 atoms that repeats every 9.7 Å.", "In the compound the chemical potential of Ru is at most its element's, and wherever it is lower, the vacancy costs less by as much.", "An element's sites are numbered in the order in which the structure lists them.", "The values leave out spin–orbit coupling.", "The remaining notes are on the crystal's structure and ground state.", "A real form can lie above another if it is made at high pressure or temperature. DFT can also misrank two forms, as r²SCAN puts rutile above anatase, and hcp Co above bcc."], "caution": "The crystal's structure or ground state is in some doubt; see the notes after the results.", "values": {"formation_energy_with_its_atom_put_in_its_element_eV": 1.83, "the_same_with_no_atom_moved_eV": 2.21, "element_as": "hcp Ru (space group P6_3/mmc)", "change_of_net_moment_muB": 0.0}, "structure": {"cell": {"a": 7.257, "b": 11.135, "c": 6.468}, "sites": [["Ta", "4b", 0.25, 0.0009, 0], ["Ta", "4b", 0.25, 0.2192, 0.3613], ["Ta", "4b", 0.25, 0.6963, 0.8755], ["Ru", "4a", 0, 0, 0.3326], ["Ru", "8c", 0.0331, 0.6242, 0.2044], ["Si", "4b", 0.25, 0.0286, 0.5838], ["Si", "8c", 0.0034, 0.6669, 0.5798]], "relaxed_in": "r²SCAN", "starting_structure": "a calculated one from the Materials Project"}, "ground_state": {"method": "r²SCAN", "program": "dft", "energy_above_hull_meV_per_atom": 28, "magnetic_order": "none"}, "notes_on_the_results": {"notes": ["Of the sites that DFT relaxed, the cheapest is Ru1.", "Relaxing moves the nearest atoms: 4 Si by 0.06 Å inwards; 2 Ru by 0.02 Å outwards; 4 Ta by 0.03 Å inwards on average.", "A learned potential (PET-OMat) gave DFT its first guesses, and found no other low minimum by pushing the atoms around this vacancy. Also relaxed: Ru2 from its first guess, 0.09 eV higher (its largest move is Ru's 0.30 Å and its shortest new contact is Ru–Ru at 3.05 Å); Ru2 from the undistorted crystal, 0.14 eV higher (its largest move is Si's 0.30 Å and its shortest new contact is Ru–Ru at 3.06 Å).", "The remaining notes are on the crystal's structure and ground state.", "The crystal lies 28 meV per atom above another structure of this formula, one built by analogy with a form of TaFeSi, in space group Pnma."]}, "run_times": {"this_property": ["The learned potential PET-OMat, relaxations of a supercell with a vacancy (71 atoms, 2 defect positions): 63 s on 16 vCPUs (AMD EPYC).", "r²SCAN relaxation in a fixed cell, 5 runs (16 k-points): from 44 s (72 atoms, 5 steps) to 2.3 min (71 atoms, 7 steps) on 16 vCPUs (Intel Xeon), summing to 8.1 min.", "r²SCAN single point, 13 runs (71 atoms): from 29 s (16 k-points) to 5.8 min (144 k-points) on 16 vCPUs (Intel Xeon), summing to 36 min.", "r²SCAN single point, 2 runs (18 atoms): 24 s (64 k-points) and 67 s (576 k-points) on 4 vCPUs (AMD EPYC).", "Together these used 12 vCPU-hours.", "Its runs, timed or not, include those on the perfect crystal, but not any shared ones behind its element's energy."]}}